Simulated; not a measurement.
{"title": "A matched pair for the selective deposition of HfO₂: HfCl₄, with no inhibitor, on Cu(111) and on Si₂N₂O", "precursor": "HfCl₄ [hafnium tetrachloride]", "series": ["Selective deposition: each precursor, with no inhibitor, on two surfaces. The first is bare Cu(111), and the second is amorphous Si₂N₂O with 1.7 NH₂, 3.4 OH and 3.4 NH per nm²", "Selective deposition: HfCl₄ [hafnium tetrachloride], with no inhibitor, on two surfaces. The first is bare Cu(111), and the second is each member in turn"], "method": "Plane-wave PAW DFT, on periodic slabs. Learned potentials quenched any glass and proposed the poses and paths, and r²SCAN+rVV10 refined the lowest, so it gives the structures, bond lengths and charges. The other functionals' energies are single points on those structures, with hybrids only where the slab has a gap. A lower pose or path may exist, and only a few sorts of first reaction were searched.", "known_errors": "Such calculations failed our test of whether they predict a measured selectivity. A kinetic rule, which we fixed beforehand, turned their energies into a call of growth on one surface, on the other, or with no selectivity. It was right for 22 of 50 published cases (44%), where always saying “no selectivity” is right for 25. Of the 25 selective cases it got 6 and had 3 backwards, and it called 9 of the other 25 selective. Where all the functionals agreed it was right for 19 of 38. On 24 further cases it got 11, as does that same guess. This tests the slabs, the energies and that rule together, and says nothing of any one energy's accuracy. The simpler comparisons of rates that are given here weren't tested themselves, and neither they nor the methods' agreement should be read as a forecast of whether or where a film grows. Each surface is one small, ideal patch, which is taken to stay as it is. A rate is that of the most reactive site that was found, however scarce, so a face with few such sites can seem as reactive as one with many. Steps, grain boundaries, dirt, later reactions, the precursor's decomposition in the gas and the growth of nuclei are left out, so a ratio of first steps' rates isn't a film's selectivity. This method's transition states missed our check against measurements: r²SCAN+rVV10 put 18 of 19, mostly of small molecules on silicon and metals, lower against the gas than experiments do, and was off by 0.38 eV on average (76% of their mean size, or 3.7 decades in a rate at 250 °C), and rev-vdW-DF2 by 0.30 eV (59%). A second check judged r²SCAN+rVV10's mean errors by pass marks that we fixed beforehand. Its measurements are mostly of small molecules, and its desorptions mostly of weakly bound ones, near 200 K. The 55 free-energy barriers to desorption from metals were 22% off, mostly too high, which passes, but is no better than guessing one value for all (rev-vdW-DF2 was 30% off, mostly too low, and misses). Without Au and Ag r²SCAN+rVV10's error is 32%, which would miss. The 31 on bare oxides and graphite were 18% off, which passes (rev-vdW-DF2 was 29% off, and misses). The 20 prefactors of desorption were 1.5 decades off, mostly too high, which only just passes, but is no better than guessing one value for all. The 16 free-energy barriers to a first reaction on metals were 26% off, mostly too low, which misses (rev-vdW-DF2 was 26% off, mostly too low, and misses). The 14 free-energy barriers to a layer's decomposition on metals were 51% off, mostly too high, which misses, and is no better than guessing one value for all (rev-vdW-DF2 was 50% off, and misses). The worst was four times too high, in a perfect layer that left its fragments no free site, and 3 more layers gave no value. The 10 chances that a precursor reacts at a collision were 4.2 decades off, too high in 8, which misses, and is no better than guessing one value for all (rev-vdW-DF2 was 4.0 decades off, too high in 8, and misses). About half of those references are our estimates from the dose that saturates a face, whereas the calculation is for its best site. The 12 chances that H₂ or CH₄ reacts at a collision with a metal were 1.6 decades off, too high in 12, which passes (rev-vdW-DF2 was 1.0 decades off, too high in 10, and passes). The 43 full layers' densities were 27% off, which misses. On metals the outcome was right for 42 of 43 molecules that react on heating, and 18 of 27 that leave whole, which misses. Another 5 of its slowest cases hadn't ended. No rate was checked for a precursor of Mo, Ru or Hf, on a native oxide, or for any precursor on a layer. The Si₂N₂O slab isn't in its lowest form. The values here count from the slab as it was prepared, unless they say otherwise.", "definitions": "Energies are electronic ones, in eV, with no zero-point term. A binding energy, a top and a reaction energy count from the surface and the molecule apart, and are negative where they lie lower. A reaction's top is its highest saddle, or what stands in for one, and its products may lie higher still. Its barrier is that top above the whole molecule's bound state, as it's given. No barrier was searched between that state and the gas or a path's start, so the desorption barrier is taken as the binding's size. A reaction's values are those of the site where its path was followed, and its product may lie lower at another. A table of the fastest reaction's rates takes each method's own fastest at each temperature. A star marks what is bound to the surface, and ·H a molecule or ligand that has taken up a hydrogen.", "rates": {"about": "Rates are by transition-state theory, from each named method's energies on r²SCAN+rVV10's structures, with a value for each temperature. The spread is the range of the methods' logarithms. rev-vdW-DF2 and optB88-vdW are close kin, so their agreement shows little. Gases are ideal, with their translation, rigid rotation, symmetry number and spin. Calculated vibrations are r²SCAN+rVV10's harmonic ones, of the whole molecule and of the surface's light atoms that it engages. A small imaginary one counts as real, and any under 50 cm⁻¹ is raised to that. Estimated vibrations come from a rule of ours, which turns a gas's rigid motions into soft vibrations and is fitted to calculated ones, so their prefactors are only typical ones. On 919 calculated states, most of them outside that fit, it misses the free energy's thermal part by 12% on average (about 13-fold in a rate at 280 °C), and by far more with bulky ligands, so it's shifted to match a like calculated state where there is one. Every site is taken to cover 0.2 nm², to match the calculated one, to ignore its neighbours and to trap each molecule that strikes it while it's empty. Desorption follows from that by detailed balance. “At once” marks a constant over kT/h, about 10¹³ s⁻¹, where this theory fails and no spread is given. A reaction's rate is how fast an unreacted site is converted for good, if that were its only reaction. A product can fall back until its by-product leaves, or until a further step uses it up, which is assumed to take a second. Only the time that a site spends unreacted is counted, so a rate can exceed that step's. The rate includes the wait for a molecule, so it can't exceed the collisions, and methods that all reach that limit may still differ on the barrier. Tunnelling, other conformers and a weakly bound molecule's free gliding are left out, so the spread isn't the whole error. These are single steps on an ideal face, and not rates of growth.", "celsius": [150, 250, 350], "pressures_Pa": {"precursor": 10}}, "surfaces": {"Cu(111)": {"is": "bare Cu(111)", "work_function_eV": {"r²SCAN+rVV10": 4.93}}, "Si₂N₂O": {"is": "amorphous Si₂N₂O with 1.7 NH₂, 3.4 OH and 3.4 NH per nm²", "note": "This is one patch of 1.2 nm² of one glass, whose sites differ from each other and from other patches'. Its top has tetrahedra that share an edge, which may be unusually reactive.", "slab's_band_edges_from_the_vacuum_eV": {"r²SCAN+rVV10": {"highest_filled": -5.58, "lowest_empty": -1.13}, "HSE06-D3(BJ)": {"highest_filled": -6.24, "lowest_empty": -1.03}}}}, "precursor_on_the_clean_surfaces": {"Cu(111)": {"cell": "0.88 nm², 64 atoms before the gas, 4×4 k-points and 510 eV", "whole_molecule": {"held_by": "4 bonds between its Hf and the face's Cu and 3 bonds between its Cl and the face's Cu", "shortest_distances_Å": {"its Hf to the face's Cu": 2.51, "its Cl to the face's Cu": 2.43}, "its_most_stretched_bond": "Hf–Cl, by 8%", "bader_charge_of_the_bound_molecule_e": -0.3, "binding_energy_eV": {"r²SCAN+rVV10": -1.24, "rev-vdW-DF2": -0.72, "optB88-vdW": -0.78, "spread": "0.52 eV (42%)"}, "vibrations": "calculated", "desorption": {"log10_prefactor_per_second_at_250_C": 16.5, "log10_rate_constant_per_second": {"r²SCAN+rVV10": [3.0, 5.6, 7.4], "rev-vdW-DF2": [9.2, 10.6, 11.6], "optB88-vdW": [8.5, 10.1, 11.1], "spread": [6.2, 5.0, 4.2]}}}, "fastest_reaction_by_r²SCAN+rVV10_at_250_C": {"equation": "HfCl₄ → HfCl₃* + Cl*", "doubts": ["Some of these results are doubtful; see the notes after them."], "sort": "scission of its Hf–Cl bond", "lengths_at_its_top_Å": {"Hf–Cl, parting": 2.95}, "bader_charge_of_the_gas's_atoms_at_its_end_e": -0.21, "barrier_eV": {"r²SCAN+rVV10": 0.13, "rev-vdW-DF2": 0.08, "optB88-vdW": 0.08, "spread": "0.05 eV (38%)"}, "top_eV": {"r²SCAN+rVV10": -1.11, "rev-vdW-DF2": -0.64, "optB88-vdW": -0.7, "spread": "0.47 eV (42%)"}, "reaction_energy_eV": {"r²SCAN+rVV10": -1.19, "rev-vdW-DF2": -0.71, "optB88-vdW": -0.77, "spread": "0.48 eV (40%)"}, "vibrations": "calculated", "log10_prefactor_per_second_at_250_C": 12.8, "notes_on_the_results": {"doubts": ["By r²SCAN+rVV10 at 250 °C its product mostly falls back, so its rate rests on the assumed further step, and would be higher if that is quicker, as when its parts move apart on the metal or one of them desorbs."]}}}, "Si₂N₂O": {"cell": "1.18 nm², 115 atoms before the gas, 1×1 k-points and 540 eV", "doubts": ["Some of these results are doubtful; see the notes after them."], "whole_molecule": {"held_by": "1 bond between its Hf and the face's O and 4 hydrogen bonds between its Cl and the face's H", "shortest_distances_Å": {"its Hf to the face's O": 1.91, "its Cl to the face's H": 2.24}, "its_most_stretched_bond": "Hf–Cl, by 8%", "bader_charge_of_the_bound_molecule_e": -0.22, "binding_energy_eV": {"r²SCAN+rVV10": -1.88, "rev-vdW-DF2": -1.67, "optB88-vdW": -1.88, "HSE06-D3(BJ)": -2.07, "ωB97M-V": -1.93, "spread": "0.40 eV (21%)"}, "vibrations": "calculated", "desorption": {"log10_prefactor_per_second_at_250_C": 17.8, "log10_rate_constant_per_second": {"r²SCAN+rVV10": [-3.0, 1.0, 3.7], "rev-vdW-DF2": [-0.5, 3.0, 5.4], "optB88-vdW": [-2.9, 1.0, 3.7], "HSE06-D3(BJ)": [-5.2, -0.8, 2.2], "ωB97M-V": [-3.6, 0.5, 3.3], "spread": [4.7, 3.8, 3.2]}}}, "fastest_reaction_by_r²SCAN+rVV10_at_250_C": {"equation": "O–H* + HfCl₄ → O–HfCl₃* + HCl", "doubts": ["Some of these results are doubtful; see the notes after them."], "sort": "exchange of its Cl with the face's O–H", "lengths_at_its_top_Å": {"O–H, parting": 3.38, "Hf–Cl, parting": 4.24, "Hf–O, forming": 1.92}, "barrier_eV": {"r²SCAN+rVV10": 0.98, "rev-vdW-DF2": 0.92, "optB88-vdW": 0.91, "HSE06-D3(BJ)": 1.0, "ωB97M-V": 1.02, "spread": "0.11 eV (11%)"}, "top_eV": {"r²SCAN+rVV10": -0.9, "rev-vdW-DF2": -0.74, "optB88-vdW": -0.97, "HSE06-D3(BJ)": -1.07, "ωB97M-V": -0.91, "spread": "0.33 eV (37%)"}, "reaction_energy_with_the_by_product_in_the_gas_eV": {"r²SCAN+rVV10": -0.35, "rev-vdW-DF2": -0.29, "optB88-vdW": -0.45, "HSE06-D3(BJ)": -0.54, "ωB97M-V": -0.47, "spread": "0.25 eV (71%)"}, "the_same_with_the_product_settled_to_a_lower_form_which_the_rates_do_not_use_eV": {"r²SCAN+rVV10": -0.76, "rev-vdW-DF2": -0.66, "optB88-vdW": -0.82, "HSE06-D3(BJ)": -0.92, "ωB97M-V": -0.86, "spread": "0.26 eV (34%)"}, "desorption_barrier_of_the_by_product_eV": {"r²SCAN+rVV10": 0.74, "rev-vdW-DF2": 0.66, "optB88-vdW": 0.71, "HSE06-D3(BJ)": 0.73, "ωB97M-V": 0.64, "spread": "0.10 eV (14%)"}, "vibrations": "calculated", "log10_prefactor_per_second_at_250_C": 12.5, "notes_on_the_results": {"doubts": ["Its saddle is very loose, or another motion's.", "At its path's end the HCl has given its proton to another atom, so its desorption energy includes its forming again."]}}, "other_reactions": [{"equation": "N–H* + HfCl₄ → N–HfCl₃* + HCl", "doubts": ["Some of these results are doubtful; see the notes after them."], "r²SCAN+rVV10": {"top_eV": -0.27, "reaction_energy_with_the_by_product_in_the_gas_eV": -0.15}, "notes_on_the_results": {"doubts": ["Another proposed path, which might be lower, came to nothing in DFT.", "A path with a saddle 0.27 eV lower was passed over, for its poorer product or its other stages."]}}], "notes_on_the_results": {"doubts": ["One of the face's protons moved to, or well towards, another atom under the bound molecule. The binding includes that, and no barrier to it was searched for."]}}}, "comparison": {"about": "These are calculated steps on ideal slabs, and no forecast of whether or where a film grows, even where the methods agree. A rule that we built on such steps called 22 of 50 published cases of selective deposition rightly (44%), where always saying “no selectivity” gets 25. What follows comes from the same states as the rates above. The precursor's uptake is how often an empty site gains it for at least a second. Where the bound molecule stays that long, every collision is assumed to count, less any that a calculated saddle before that state turns back. Otherwise it's the collisions times the chance of its likeliest reaction that leaves its central atom there. It has a range where a product can fall back or carry that atom off, or where the whole molecule, if it ignored its neighbours, would fill most sites but leaves within a second, as the further step that uses that state up takes a second or no time. Where r²SCAN+rVV10 has a by-product leave within that second, its calculated exit is the further step, and gives no range.", "log10_of_the_precursor's_uptake_on_Cu(111)_over_that_on_Si₂N₂O": {"r²SCAN+rVV10": ["-3.0 to 0.0", "-5.5 to 0.0", "-7.1 to 0.1"], "rev-vdW-DF2": ["-8.8 to 0.0", "-10.1 to 0.1", "-10.7 to 0.3"], "optB88-vdW": ["-8.1 to 0.0", "-9.6 to 0.0", "-10.6 to 0.0"], "spread": [5.8, 4.6, 3.6]}, "at_250_C": "By r²SCAN+rVV10, on Cu(111) the precursor is taken up by reacting (HfCl₄ → HfCl₃* + Cl*), at about 10^-1 s⁻¹, or at about 10^4 s⁻¹ if that product, which can fall back, is used up at once. On Si₂N₂O the precursor is taken up by reacting (O–H* + HfCl₄ → O–HfCl₃* + HCl), at about 10^4 s⁻¹. On Si₂N₂O that uptake is an empty site's, but most sites hold the whole molecule, and so react at about 10^3 s⁻¹. Its calculated uptake is left undecided between the two by all 3 methods."}, "run_times": {"about": "Measured hours of all the calculations that this pair draws on, most of which other records share. A card is a GPU.", "programs": ["dft", "dft", "PET-MAD-S 1.6.0", "simple-dftd3 1.7"], "r²SCAN+rVV10": {"core_hours": 135.32}, "rev-vdW-DF2": {"core_hours": 12.73}, "optB88-vdW": {"core_hours": 13.38}, "HSE06-D3(BJ)": {"core_hours": 24.56}, "ωB97M-V": {"core_hours": 63.26, "card_hours": 0.01}, "searches, and other runs": {"core_hours": 60.01, "card_hours": 0.07}}}